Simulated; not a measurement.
{"formula": "Mg3Rh", "space_group": "Pmmn", "property": "Bader charges", "method": {"name": "r²SCAN, with Bader's analysis of the density", "program": "our DFT code", "known_error": "In our tests on over 100 crystals, our DFT code's and VASP's mean charges of an element differed by 0.01 e in the median, and by about 0.3 e at most, in perchlorates, where our DFT code's match a calculation with all the electrons."}, "notes": ["A Bader charge is not an oxidation state: in a salt it's usually smaller, and in an alloy it also counts how the atoms share the space.", "Our own script averages the atoms' charges, and gives any maximum of the density on a bond between two like atoms of a non-metal or metalloid to those atoms.", "Electrons between the atoms, as in an electride, count as an atom's unless the density has a maximum there."], "caution": "The crystal's structure or ground state is in some doubt; see the notes after the results.", "values": {"mean_charges_e": {"Mg": 1.45, "Rh": -4.35}, "mean_basin_volumes_Å3": {"Mg": 6.8, "Rh": 48.9}}, "structure": {"origin_choice": 2, "cell": {"a": 4.647, "b": 5.802, "c": 5.146}, "sites": [["Mg", "2a", 0.25, 0.25, 0.1315], ["Mg", "4e", 0.25, 0.5012, 0.6664], ["Rh", "2b", 0.25, 0.75, 0.1772]], "relaxed_in": "r²SCAN", "starting_structure": "a calculated one from the Open Quantum Materials Database"}, "ground_state": {"method": "r²SCAN", "program": "our DFT code", "energy_above_hull_meV_per_atom": 36, "magnetic_order": "none"}, "notes_on_the_results": {"notes": ["The remaining notes are on the crystal's structure and ground state.", "Another structure of this formula, a measured one (COD 7222583) in space group P6_3cm, lies 30 meV per atom below the crystal."]}, "run_times": {"this_property": ["Our DFT code, r²SCAN single point with Bader charges (8 atoms, 630 k-points): 20 s on 4 vCPUs (Intel Xeon)."]}}